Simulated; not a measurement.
{"formula": "Ca2MnO4", "space_group": "I4_1/acd", "property": "barrier to an ion's migration", "of": {"ion": "O", "charge": -2, "mechanism": "vacancy", "path": "the easiest that leads in all three directions"}, "method": {"name": "r²SCAN+U (U = 1.7 eV on Mn) in a supercell, on paths from nudged elastic bands in the learned potential PET-OMat", "program": "The DFT code, with UPET 0.3.1 and ASE 3.30 for the paths", "known_error": "For doubly charged ions in magnets we have compared only two barriers with measurements, and r²SCAN+U was within the measured range for Co in CoO, and 0.4 eV above it for Ni in NiO, where half of that came from a saddle that ended in a higher electronic state."}, "notes": ["The barrier is the least energy, above the lowest form of one isolated vacancy, at which the hops that were found join into one network in three directions. The energy to make the vacancy, its binding to other defects, and zero-point motion are left out.", "The supercell has 112 atoms and repeats every 10.3 Å, with the crystal's lattice held. The vacancy is made by removing O²⁻, against a uniform background charge, so no polaron goes with it.", "The potential's own figures come from structures that the learned potential PET-OMat relaxed and DFT didn't. The potential was trained on PBE, and has no notion of charge.", "Within one search, any second potential only recalculates the energies, with no atom moved, and its figures aren't given here.", "An element's sites are numbered in the order in which the structure lists them.", "The search follows a limited number of forms and hops, and can miss a lower path.", "Fixed settings of the search for hops, unless a run says otherwise: BFGS relaxes the defect's forms to 0.015 eV/Å or for 150 steps, whichever comes first. Each hop is first relaxed halfway along, in up to 5 of the roomiest ways past the atoms in between. Only hops that may bear on a barrier, and a few more, get a band, by one of those ways. Another way gets one only if its middle lies below that band's top, so a lower way can be missed. A band starts with 5 to 9 images between its ends, and has springs of 1 eV/Å² and the improved tangent. FIRE moves it to 0.3 eV/Å or for 25 steps, and then, with its top image climbing and looser limits for the others, to 0.04 eV/Å or for 80 steps. A band that passes a resting place is split there. A top image that hasn't settled is then moved on its own, by BFGS. A hop is given up if its ends relax to other places, if over 0.12 eV/Å is left on its top image, or if an atom jumps over 2.2 Å between images. In a larger cell BFGS relaxes each form and saddle to 0.01 eV/Å or for 110 steps, with a saddle kept from moving along its unstable mode, or along its band if none is found. It counts as lost there if its fastest atom's distance to one of its 4 nearest neighbours changes by over 0.3 Å. Any band still running 120 minutes into the search is stopped, and so is any relaxation at 180 minutes.", "Fixed settings of the denser bands in PET-OMat: up to 12 hops that still have no saddle, and may decide the easiest path or the barrier that was asked for, get such bands from two starts, and keep the lower. Those have 7 to 35 images between their ends, whatever number the run has set, and springs of 5 eV/Å². FIRE moves them whole for up to 250 steps, and only then do their top images climb, by BFGS. They are given up 220 minutes into the search, and in this potential the search's other two limits on time are 180 minutes longer than usual.", "Fixed settings of DFT's correction of a hop: it takes up to 10 quasi-Newton steps, which start from the potential's force constants and move no atom over 0.2 Å. They end once the next is predicted to change the energy by under 0.02 eV, or 0.06 after the last that is allowed, and that change is added. A saddle whose first forces reach 0.15 eV/Å (rms) is also tested by a step off it, if any step is left.", "The remaining notes are on the crystal's structure and ground state.", "In our tests on oxides, the gap in r²SCAN with a U missed measured ones by 0.5 eV on average, and was about as often too wide as too narrow.", "r²SCAN+U can choose the wrong magnetic order, or give one to a crystal that really has none."], "caution": "Some of these results are doubtful; see the notes after them.", "structure": {"origin_choice": 2, "cell": {"a": 5.169, "c": 24.134}, "sites": [["Ca", "16d", 0, 0.25, 0.0507], ["Mn", "8a", 0, 0.25, 0.375], ["O", "16d", 0, 0.25, 0.2945], ["O", "16f", 0.2053, 0.4553, 0.125]], "relaxed_in": "r²SCAN+U (U = 1.7 eV on Mn)", "starting_structure": "a calculated one from the Materials Project"}, "values": {"barrier_in_all_three_directions_eV": 1.54, "hops_calculated_in_DFT": [{"between": "O1 and O2", "length_Å": 2.69, "saddle_above_the_lowest_form_eV": 0.94}, {"between": "O1 and O1", "length_Å": 3.36, "direction": "in the ac plane", "saddle_above_the_lowest_form_eV": 1.54}, {"between": "O1 and O1", "length_Å": 3.36, "direction": "in the bc plane", "saddle_above_the_lowest_form_eV": 1.59}], "energy_above_the_lowest_form_eV": {"O1": 0.0, "O2": 0.23}, "neighbours_of_the_moving_ion": {"at_the_limiting_saddle": "2 Ca at 2.11 Å, 2 more Ca at 2.47 to 2.52 Å and 4 O at 2.82 to 3.12 Å", "nearest_other_atom_there": "Mn at 3.42 Å", "nearest_Ca_there_had_they_not_moved": "1.87 Å", "nearest_Ca_when_it_is_on_its_lattice_site": "5 at 2.30 to 2.59 Å"}, "by_the_learned_potential_alone": {"barrier_in_all_three_directions_without_size_correction_eV": null, "energies_along_the_limiting_hop_without_size_correction_eV": [0.46, 0.83, 1.71, 1.96, 1.78, 0.93, 0.48], "limiting_hop_bows_by_Å": 0.6}}, "ground_state": {"method": "r²SCAN+U", "program": "dft", "energy_above_hull_meV_per_atom": 0, "magnetic_order": "antiferromagnetic"}, "notes_on_the_results": {"notes": ["As the potential relaxes it in this supercell, without DFT, the vacancy is lowest at O2. It is 0.46 eV higher at O1.", "The potential's figures are counted from its own lowest form, which it puts 0.46 eV below the one that is lowest in r²SCAN+U.", "The barrier isn't corrected for the strain between the defect and its periodic copies, which is often worth 0.1 eV. The potential's correction, from a cell of 224 atoms (11.6 Å), wasn't applied, since the potential misses r²SCAN+U's energy for a form or saddle here by over 0.2 eV. With the larger cell's energies, the potential's own barrier would go from 1.96 to 1.78 eV. No elastic band was run there, and its forms and saddles were only relaxed again, so one of them may have turned into another.", "The supercell's net moment is 0.0 μB with the vacancy at rest, and 0.0 at the saddle. Each was started from one pattern of spins, and other states of the spins or orbitals, which weren't searched, could shift the barrier.", "On the potential's vacancy and saddle, r²SCAN+U found forces of 0.16 eV/Å (rms). Relaxing them in r²SCAN+U moved atoms by up to 0.08 Å. That took 2 steps for the vacancy and 3 steps for the saddle.", "Of 14 candidate hops, the potential has a finished band for 9. With no correction for the cell's size, it has the limiting hop's top at 1.96 eV. The lowest hops that this calculation left to the potential are one from O1 to O2, of 2.69 Å, with its top at 1.08 eV; one from O2 to O2, of 2.63 Å in the ab plane, at 1.40 eV; one from O1 to O1, of 3.66 Å along ⟨110⟩, at 2.19 eV. Those with no finished band include one from O1 to O2, of 4.36 Å, whose roughly relaxed middle lies at 3.02 eV.", "The easiest path, which crosses the crystal along ⟨110⟩, or along a like direction in a separate row, takes 0.94 eV, by a calculation that rests partly on structures which only the potential relaxed.", "The potential's own barrier has no value, since the vacancy's forms shift against each other by 0.20 eV between supercells of 112 and 224 atoms. Taken as they stand, its energies give 1.96 eV in this supercell. PET-OMat learned the oxides and fluorides of Mn with a Hubbard U. PET-OMat takes no spins as input, and learned mostly from parallel ones."]}, "run_times": {"this_property": ["The learned potential PET-OMat, relaxations and nudged elastic bands for a vacancy's hops, then single points of the smaller cell in MACE-MPA-0 (111 atoms, at least 9 paths, minima and saddles relaxed again with 223 atoms): 1.7 h on 16 vCPUs (AMD EPYC).", "The learned potential PET-OMat, finite-difference Hessian to precondition DFT's steps, 5 runs (111 atoms): 83 s to 2.7 min each on 4 vCPUs (AMD EPYC), summing to 11 min.", "r²SCAN+U single point, 19 runs (111 atoms, 1 k-point, spin-polarised, charged cell): 18 to 33 s each on 16 vCPUs, summing to 8.5 min.", "Together these used 30 vCPU-hours."]}}